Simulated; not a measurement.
{"formula": "CaB2S4", "space_group": "Cc", "property": "electric field gradients and quadrupole couplings", "method": {"name": "r²SCAN", "program": "dft", "known_error": "In our tests on 74 crystals, 83 quadrupole couplings of various elements lay typically 10% from the measured ones, and within 25% four times in five, though small ones can be far off."}, "notes": ["The gradients are for atoms at rest. Vzz is the tensor's principal value of largest size. A coupling is the size of eQVzz/h, for the isotope's tabulated quadrupole moment Q (Stone, IAEA, INDC(NDS)-0833, 2021). A site's number counts its element's sites in the structure's order.", "The remaining notes are on the crystal's structure and ground state.", "The gap in r²SCAN is typically 20 to 30% too narrow, by our tests."], "caution": "Some of these results are doubtful; see the notes after them.", "structure": {"cell": {"a": 6.468, "b": 14.626, "c": 6.046, "beta": 111.16}, "sites": [["Ca", "4a", 0, 0.1563, 0], ["B", "4a", 0.0772, 0.4814, 0.8699], ["B", "4a", 0.3003, 0.1408, 0.5397], ["S", "4a", 0.0972, 0.229, 0.4672], ["S", "4a", 0.2668, 0.495, 0.6932], ["S", "4a", 0.3167, 0.0603, 0.7705], ["S", "4a", 0.4604, 0.1408, 0.3475]], "relaxed_in": "r²SCAN", "starting_structure": "a calculated one from the Open Quantum Materials Database"}, "values": {"sites": {"Ca": {"Vzz_1e21_V_per_m2": 2.12, "asymmetry": 0.66, "isotope": "43Ca", "quadrupole_coupling_size_MHz": 2.09, "highest_NQR_line_MHz": 0.428}, "B1": {"Vzz_1e21_V_per_m2": -0.23, "asymmetry": 0.36, "Vzz_axis": "at 24° to its shortest bond (to S)", "isotope": "11B", "quadrupole_coupling_size_MHz": 0.224, "highest_NQR_line_MHz": 0.114}, "B2": {"Vzz_1e21_V_per_m2": 2.43, "asymmetry": 0.28, "Vzz_axis": "at 89° to its shortest bond (to S)", "isotope": "11B", "quadrupole_coupling_size_MHz": 2.38, "highest_NQR_line_MHz": 1.21}, "S1": {"Vzz_1e21_V_per_m2": -7.23, "asymmetry": 0.91, "isotope": "33S", "quadrupole_coupling_size_MHz": 12.1, "highest_NQR_line_MHz": 6.84}, "S2": {"Vzz_1e21_V_per_m2": -12.0, "asymmetry": 0.82, "isotope": "33S", "quadrupole_coupling_size_MHz": 20.2, "highest_NQR_line_MHz": 11.2}, "S3": {"Vzz_1e21_V_per_m2": 11.0, "asymmetry": 0.78, "isotope": "33S", "quadrupole_coupling_size_MHz": 18.5, "highest_NQR_line_MHz": 10.1}, "S4": {"Vzz_1e21_V_per_m2": 8.71, "asymmetry": 0.79, "isotope": "33S", "quadrupole_coupling_size_MHz": 14.6, "highest_NQR_line_MHz": 8.03}}}, "ground_state": {"method": "r²SCAN", "program": "dft", "energy_above_hull_meV_per_atom": 50, "magnetic_order": "none"}, "notes_on_the_results": {"notes": ["By Löwdin's projections, B1's p orbital along the axis of Vzz holds 0.78 electrons, and the two across it 0.77 each on average; B2's p orbital along the axis of Vzz holds 0.65 electrons, and the two across it 0.85 each on average. These counts move charge from anions to cations, so they compare only between sites with like neighbours, and to about 0.03 electron. In our tests an imbalance of under 0.2 electron followed the gradient poorly.", "Where the asymmetry is near 1, Vzz's sign and axis say little.", "The remaining notes are on the crystal's structure and ground state.", "Another structure of this formula, one built by analogy with a form of CaGa₂S₄, in space group Cccm, lies 50 meV per atom below the crystal."]}, "run_times": {"this_property": ["r²SCAN single point with electric field gradients (14 atoms, 144 k-points): 27 s on 4 vCPUs (Intel Xeon).", "r²SCAN single point (14 atoms, 144 k-points): 42 s on 4 vCPUs (Intel Xeon).", "Together these used 4.6 vCPU-minutes."]}}